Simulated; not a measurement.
{"material": "perovskite SrTiO₃ with 2 Hf for Ti in 8 formula units, with its cations in a quasi-random order, stress-free", "wanted": "its permittivity, soft modes and gap, as a capacitor's dielectric", "series": ["perovskite SrTiO₃ with 2 M for Ti in 8 formula units, with its cations in a quasi-random order, stress-free: M changes", "perovskite SrTiO₃ with n times 1 Hf for Ti, with its cations in a quasi-random order, stress-free: the share changes", "perovskite ATiO₃ with 2 Hf for Ti in 8 formula units, with its cations in a quasi-random order, stress-free: A changes", "perovskite SrMO₃ with 2 Hf for M in 8 formula units, with its cations in a quasi-random order, stress-free: M changes"], "method": "Plane-wave PAW DFT in VASP 6.6.1 (a patched build, r10), at 0 K and without spin, in a neutral periodic cell, Sr₈Ti₆Hf₂O₂₄. It has a cutoff of 600 eV, mostly the GW potentials, a correction for Pulay stress, and 8 k-points, moved a quarter of a step off Γ. Its cations' order is the one in that cell whose pair correlations are nearest to a random alloy's. The learned potential PET-MAD searched for distortions from 34 shaken starts, and PBEsol relaxed its lowest 2 minima and went on from the lowest. As the cell repeats, its added Hf atoms form endless rows of sites under 4 Å apart. Each functional relaxed the atoms and the lattice itself, and went on downhill wherever a vibration at Γ was unstable, alone or with a strain, whose stiffness was taken from the learned potential. So only distortions with this cell's period were tried. Force constants are by central differences: along all 117 directions in PBEsol, and along the soft and polar ones (21 in r²SCAN+rVV10 and 19 in the LDA) in the others, with PBEsol's between the rest. Optical permittivities and Born charges are by perturbation theory, which VASP doesn't have for meta-GGAs. So each permittivity that is labelled r²SCAN+rVV10 has that functional's structure and forces, but PBEsol's optical part and Born charges on that structure. For fields of 1 MV/cm, the atoms are relaxed at fixed strain under the field's forces on their zero-field Born charges, with the symmetry that the field leaves. Gaps are on a finer mesh through Γ. A hybrid's is for the r²SCAN+rVV10 structure, as PBEsol's gap there plus the hybrid's change from it on a coarse mesh. The dielectric-dependent hybrid is PBE0 with its share of exact exchange set to 1 over PBEsol's mean optical permittivity there.", "definitions": "Permittivities are relative and at fixed strain, for one domain with classical ions at 0 K, and have no part from moving walls, hopping defects or carriers. a, b and c are the conventional axes of the ideal perovskite structure, as this cell deforms them. Where it shears them, values along a, b and c are along the three perpendicular directions that lie nearest to them. A mean is a third of the trace. A numerical range is for every force constant being 0.1 eV/Å² stiffer or softer, and a permittivity is given as over a value where a direction that carries a dipole is too flat to resolve. The permittivity between two fields is the change in electric displacement over the change in field, each applied to the relaxed cell. An axis's soft mode is the lowest transverse vibration that gives at least a tenth of the ions' permittivity along it, or else the one that gives most. Where several give about a tenth, a slight change in the forces can change which that is. A negative frequency is an imaginary one. A polar distortion is one that allows a polarisation which the ions on their ideal sites wouldn't, and may be only a dopant's off-centring. Shifts are from the nearest ideal sites, less the anions' mean shift. Their polarisation has no part from the electrons, and includes that of the atoms that move around a dopant or vacancy, which isn't ferroelectricity. Space groups hold within 0.012 Å, and coordinations are Hoppe's effective ones. A cell's framework is the bonds of the cations on Ti's sites, up to 1.3 times each one's mean length. The cell counts as its phase while it keeps most of the ideal framework's bonds, gains few others, and keeps roughly its shape, so it may be tilted, distorted, or rebuilt around a dopant.", "known_errors": ["Against measurements, where the first method is judged by marks that were set beforehand. In these checks alone, a cell with any polar distortion counts as having a 1/ε of 0, since none of the measured crystals is ferroelectric.", "1/ε of titanates and KTaO₃ at room temperature, in r²SCAN+rVV10, PBEsol and the LDA: 5 values are off by a mean 46%, 61% and 32%, or with signs −43%, −61% and −12% (mark 20%). That misses. Scored again afterwards, with each polar cell's own permittivity: 5 values are off by a mean 36%, 42% and 32%, or with signs −33%, −41% and −12%.", "1/ε of rutile, titanates and BaZrO₃ under 50 K, in r²SCAN+rVV10, PBEsol and the LDA: 6 values are off by a mean 32%, 49% and 31%, or with signs −27%, −49% and −2.7% (mark 20%). That misses.", "1/ε between undoped oxides or their axes, in r²SCAN+rVV10, PBEsol and the LDA: 20 changes are off by 23%, 24% and 26% of their mean size (mark 50%); the sign is right in 20, 20 and 20 of 20 (mark 80%). That passes. Scored again afterwards, with each polar cell's own permittivity: 20 changes are off by 24%, 26% and 26% of their mean size; the sign is right in 20, 19 and 20 of 20.", "1/ε with doping or alloying, in rutile, perovskites and MgO, where Al in rutile has only a sign, in r²SCAN+rVV10, PBEsol and the LDA: 7 changes are off by 132%, 122% and 136% of their mean size (mark 50%); the sign is right in 8, 5 and 7 of 10 (mark 80%). That misses. Scored again afterwards, with each polar cell's own permittivity: 7 changes are off by 62%, 72% and 63% of their mean size; the sign is right in 8, 6 and 7 of 10.", "Whether a crystal, alloy or strained film is ferroelectric when cold, in r²SCAN+rVV10, PBEsol and the LDA: it's right in 17, 15 and 17 of 19 (mark 80%). That passes.", "SrTiO₃'s permittivity between ±1 MV/cm at room temperature, from a fit that is probably extrapolated, and which of two directions in rutile a field lowers more, in r²SCAN+rVV10, PBEsol and the LDA: 1 value is off by 39%, 54% and 17%, or with signs 39%, 54% and 17% (mark 30%); the sign is right in 1, 1 and 1 of 1 (mark 100%). That misses.", "Undoped oxides' soft modes at room temperature, in r²SCAN+rVV10, PBEsol and the LDA: 11 values are off by a mean 17%, 27% and 15%, or with signs −14%, −27% and −9% (mark 15%). That misses.", "Undoped oxides' lattice constants at room temperature, in r²SCAN+rVV10, PBEsol and the LDA: 12 values are off by a mean 0.2%, 0.3% and 1.2%, or with signs −0.2%, −0.3% and −1.2% (mark 0.5%). That passes.", "Undoped oxides' optical permittivity, which for the first method is PBEsol's on its structure, in r²SCAN+rVV10, PBEsol and the LDA: 7 values are off by a mean 15%, 16% and 15%, or with signs 15%, 16% and 15% (mark 10%). That misses.", "Undoped oxides' gaps, mostly optical ones, in HSE06, the dielectric-dependent hybrid, r²SCAN+rVV10, PBEsol and the LDA: 18 values are off by a mean 8%, 6%, 29%, 42% and 40%, or with signs −2.6%, 3.0%, −29%, −42% and −40% (mark 10%); 11 changes are off by 38%, 20%, 38%, 48% and 43% of their mean size (mark 50%); the sign is right in 10, 11, 10, 9 and 10 of 11 (mark 80%). That passes.", "Undoped SrTiO₃ is slightly ferroelectric here in r²SCAN+rVV10 and PBEsol, but not in the LDA, so a change that undoes this can raise its permittivity. The real crystal isn't polar even when cold, because of its ions' quantum motion, which is left out here.", "A ferroelectric cell's permittivity is that of one frozen domain. So a dopant or strain that makes it more polar can lower it here, and yet raise it at room temperature, by bringing the Curie point nearer. No such permittivity has a check against measurements.", "A finer k-mesh moved a soft mode's force constant by up to 0.1 eV/Å² in rutile, anatase and SrTiO₃, which is about 3% of a permittivity of 100, and 30% of one of 1,000. Equivalent axes can differ by as much. Four cases were repeated whole on finer meshes, which moved their gaps by under 1%.", "In the first 63 repeats in Quantum ESPRESSO, with other potentials, PBEsol's 1/ε differed by a median 3%. Soft crystals differed more: KTaO₃'s permittivity was about 330 here and 2,500 there, and BaO's 109 and 75.", "A doped cell is one arrangement, and not an average over them. So the arrangement, and the cell's shape, can decide the sign of a change, and of a trend with the share.", "The learned potential slightly favours polar forms. Of the first 135 cells that were searched again from another seed, two ended lower, by 1 and 4 meV per formula unit. "], "doubts": ["Some of these results are doubtful; see the notes after them."], "static_permittivity_along_a_b_c": {"r²SCAN+rVV10": [330, 330, 51.7], "PBEsol": [196, 196, 49.8], "LDA": [408, 408, 61.7]}, "mean_static_permittivity": {"r²SCAN+rVV10": 237, "PBEsol": 148, "LDA": 293}, "principal_static_permittivities": {"r²SCAN+rVV10": [49.3, 246, 417], "PBEsol": [49.0, 145, 249], "LDA": [61.7, 192, 620]}, "optical_permittivity_along_a_b_c": {"PBEsol on the r²SCAN+rVV10 structure": [5.65, 5.65, 5.36], "PBEsol": [5.61, 5.61, 5.32], "LDA": [5.73, 5.73, 5.49]}, "along b (the most polarisable axis in PBEsol)": {"static_permittivity's_numerical_range": {"r²SCAN+rVV10": [265, 520], "PBEsol": [164, 373], "LDA": [294, 1090]}, "permittivity_between_fields_of_±1_MV_per_cm": {"r²SCAN+rVV10": 150, "PBEsol": 170, "LDA": 147}, "polarisation_gained_in_each_field_uC_per_cm2": {"r²SCAN+rVV10": [9.25, 17.16], "PBEsol": [8.66, 21.35], "LDA": [12.89, 12.89]}, "energy_stored_in_each_field_J_per_cm3": {"r²SCAN+rVV10": [3.57, 3.79], "PBEsol": [3.66, 3.64], "LDA": [4.6, 4.6]}}, "soft_mode_along_a_b_c_per_cm": {"r²SCAN+rVV10": [45, 45, 145], "PBEsol": [42, 42, 139], "LDA": [38, 38, 142]}, "its_share_of_the_ions'_permittivity": {"r²SCAN+rVV10": [0.38, 0.38, 0.25], "PBEsol": [0.28, 0.28, 0.25], "LDA": [0.63, 0.63, 0.37]}, "the_cell's_lowest_and_highest_optical_vibration_per_cm": {"PBEsol": [42, 844]}, "gap_eV": {"r²SCAN+rVV10": 2.62, "PBEsol": 2.29, "LDA": 2.16, "HSE06": 3.75, "dielectric-dependent hybrid": 3.86}, "dielectric-dependent_hybrid's_share_of_exact_exchange": 0.18, "space_group": {"r²SCAN+rVV10": "Cc, with a polar distortion", "PBEsol": "Cc, with a polar distortion", "LDA": "Cmc2_1, with a polar distortion"}, "a_b_c_A": {"r²SCAN+rVV10": [3.943, 3.943, 3.959], "PBEsol": [3.937, 3.937, 3.955], "LDA": [3.903, 3.903, 3.905]}, "angles_deg": {"r²SCAN+rVV10": [90.0, 90.0, 89.8], "PBEsol": [90.0, 90.0, 89.8], "LDA": [90.0, 90.0, 89.8]}, "volume_per_formula_unit_A3": {"r²SCAN+rVV10": 61.54, "PBEsol": 61.31, "LDA": 59.49}, "mean_polar_shift_of_Ti_along_a_b_c_A": {"r²SCAN+rVV10": [-0.021, 0.021, 0.117], "PBEsol": [-0.033, 0.033, 0.124], "LDA": [0.0, 0.0, 0.096]}, "polarisation_of_the_ions'_shifts_by_formal_charges_uC_per_cm2": {"r²SCAN+rVV10": 13.8, "PBEsol": 15.6, "LDA": 11.2}, "mean_angle_at_the_anions_that_join_octahedra_deg": {"r²SCAN+rVV10": 166.9, "PBEsol": 165.7, "LDA": 166.0}, "what_explains_them_in_r²SCAN+rVV10": {"by_element": {"Sr": {"mean_bond_A": 2.721, "shortest_bond_A": 2.475, "coordination": 10.4, "largest_shift_A": 0.16, "mean_PBEsol_born_charge_along_a_b_c_e": [2.55, 2.55, 2.52]}, "Hf": {"mean_bond_A": 2.051, "shortest_bond_A": 2.019, "coordination": 6.0, "largest_shift_A": 0.02, "mean_PBEsol_born_charge_along_a_b_c_e": [6.53, 6.53, 5.8]}, "Ti": {"mean_bond_A": 1.95, "shortest_bond_A": 1.847, "coordination": 5.7, "largest_shift_A": 0.14, "mean_PBEsol_born_charge_along_a_b_c_e": [6.66, 6.66, 6.18]}, "O": {"largest_shift_A": 0.45, "mean_PBEsol_born_charge_along_a_b_c_e": [-3.06, -3.06, -2.87]}}, "framework's_bonds": {"ideal": 48, "lost": 0, "new": 0}, "valence_edge": {"over_the_mean_potential_at_the_oxygen_cores_eV": 122.05, "elements'_shares": {"O": 0.98}}, "conduction_edge": {"over_the_mean_potential_at_the_oxygen_cores_eV": 124.67, "elements'_shares": {"Ti": 0.9, "O": 0.07}}}, "changes": {"from": "perovskite SrTiO₃, stress-free", "1000 over the mean static permittivity": {"r²SCAN+rVV10": 2.7, "PBEsol": 3.7, "LDA": 1.9, "methods_agree_on_the_sign": "yes"}, "the permittivity between fields of ±1 MV/cm along the most polarisable axis": {"r²SCAN+rVV10": -89.0, "PBEsol": -97.0, "LDA": -48.0, "methods_agree_on_the_sign": "yes"}, "the gap, in eV": {"r²SCAN+rVV10": 0.24, "PBEsol": 0.17, "LDA": 0.18, "HSE06": 0.26, "dielectric-dependent hybrid": 0.44, "methods_agree_on_the_sign": "yes"}}, "a_further_search": "A search three times as long as the first, from another seed, ended no more than 0.5 meV per formula unit lower in PBEsol.", "r²SCAN+rVV10_structure": {"cell_A": [[7.885, 0.012, -0.001], [0.012, 7.885, 0.001], [-0.001, 0.001, 7.918]], "fractional_positions": {"Sr": "0.9905 0.9925 0.0028; 0.9879 0.9894 0.5075; 0.9919 0.5056 0.0042; 0.9944 0.5081 0.5042; 0.5041 0.9942 0.0046; 0.5058 0.9959 0.5046; 0.5106 0.5121 0.0075; 0.5075 0.5095 0.5028", "Hf": "0.2493 0.2494 0.2485; 0.2506 0.2507 0.7485", "Ti": "0.2472 0.7527 0.2625; 0.2470 0.7475 0.7627; 0.7525 0.2530 0.2627; 0.7473 0.2528 0.7625; 0.7480 0.7532 0.2567; 0.7468 0.7520 0.7567", "O": "0.2909 0.2888 0.9973; 0.9915 0.2510 0.2059; 0.2504 0.9907 0.2057; 0.2112 0.2091 0.4973; 0.9917 0.2492 0.7834; 0.2543 0.9908 0.7832; 0.2440 0.7129 0.9935; 0.9997 0.7490 0.2542; 0.2508 0.5083 0.2834; 0.2567 0.7863 0.4933; 0.9996 0.7502 0.7415; 0.2490 0.5085 0.7059; 0.7137 0.2433 0.9933; 0.5092 0.2457 0.2832; 0.7530 0.9973 0.2541; 0.7871 0.2560 0.4935; 0.5093 0.2496 0.7057; 0.7491 0.9971 0.7413; 0.7568 0.7553 0.9971; 0.5029 0.7509 0.2413; 0.7498 0.5004 0.2415; 0.7447 0.7432 0.4971; 0.5027 0.7470 0.7541; 0.7510 0.5003 0.7542"}}, "notes_on_the_results": {"doubts": ["In r²SCAN+rVV10, PBEsol and the LDA a vibration that carries a dipole is so soft that the static permittivity along b (the most polarisable axis in PBEsol) is uncertain by more than 20%.", "The functionals end in different space groups, which adds to their differences.", "In r²SCAN+rVV10 and PBEsol a field of 1 MV/cm seems to switch the cell to another polarisation or form, which may even lie slightly lower, so the permittivity between the fields includes that jump, and may not be reversible.", "In r²SCAN+rVV10, PBEsol and the LDA the cell is polar, so its permittivity may be a frozen ferroelectric's, and far from that at room temperature."]}, "run_times": ["a search with the learned potential PET-MAD, 4 runs (20 to 40 atoms): 61 to 438 s each on 16 vCPUs (AMD EPYC, Intel Xeon).", "PBEsol relaxation in VASP, 6 runs (40 atoms): 351 to 670 s each on 32 vCPUs (AMD EPYC).", "PBEsol forces on displaced atoms in VASP, 7 runs (40 atoms): 1,102 to 2,272 s each on 32 vCPUs (AMD EPYC, Intel Xeon).", "r²SCAN+rVV10 relaxation in VASP, 2 runs (40 atoms): 1,044 to 2,339 s each on 32 vCPUs (AMD EPYC, Intel Xeon).", "PBEsol permittivity and Born charges by perturbation theory in VASP, 2 runs (40 atoms): 1,740 to 1,870 s each on 32 vCPUs (AMD EPYC).", "r²SCAN+rVV10 forces on displaced atoms in VASP, 7 runs (40 atoms): 831 to 1,635 s each on 32 vCPUs (AMD EPYC, Intel Xeon).", "r²SCAN+rVV10 relaxation under constant forces in VASP, 6 runs (40 atoms): 653 to 2,124 s each on 32 vCPUs (AMD EPYC, Intel Xeon).", "r²SCAN+rVV10 levels on a fine mesh in VASP (40 atoms): 832 s on 32 vCPUs (AMD EPYC).", "PBEsol relaxation under constant forces in VASP, 3 runs (40 atoms): 385 to 1,300 s each on 32 vCPUs (AMD EPYC).", "PBEsol levels on a fine mesh in VASP, 2 runs (40 atoms): 346 to 645 s each on 32 vCPUs (AMD EPYC, Intel Xeon).", "LDA relaxation in VASP (40 atoms): 1,110 s on 32 vCPUs (AMD EPYC).", "LDA forces on displaced atoms in VASP (40 atoms): 1,155 s on 32 vCPUs (AMD EPYC).", "LDA permittivity and Born charges by perturbation theory in VASP (40 atoms): 1,408 s on 32 vCPUs (AMD EPYC).", "LDA relaxation under constant forces in VASP (40 atoms): 842 s on 32 vCPUs (AMD EPYC).", "LDA levels on a fine mesh in VASP (40 atoms): 316 s on 32 vCPUs (Intel Xeon).", "HSE06 single point in VASP, 3 runs (20 to 40 atoms): 371 to 1,038 s each on 32 vCPUs (AMD EPYC, Intel Xeon).", "dielectric-dependent hybrid single point in VASP (40 atoms): 1,013 s on 32 vCPUs (Intel Xeon).", "PBEsol relaxation in VASP, 4 runs (20 atoms): 121 to 316 s each on 16 vCPUs (AMD EPYC, Intel Xeon).", "PBEsol forces on displaced atoms in VASP, 4 runs (20 atoms): 451 to 1,289 s each on 16 vCPUs (AMD EPYC, Intel Xeon).", "r²SCAN+rVV10 relaxation in VASP, 3 runs (20 atoms): 293 to 1,237 s each on 16 vCPUs (AMD EPYC).", "PBEsol permittivity and Born charges by perturbation theory in VASP, 2 runs (20 atoms): 544 to 1,308 s each on 16 vCPUs (AMD EPYC).", "r²SCAN+rVV10 forces on displaced atoms in VASP, 5 runs (20 atoms): 593 to 840 s each on 16 vCPUs (AMD EPYC).", "LDA relaxation in VASP, 2 runs (20 atoms): 301 to 856 s each on 16 vCPUs (AMD EPYC).", "LDA forces on displaced atoms in VASP, 5 runs (20 atoms): 120 to 584 s each on 16 vCPUs (AMD EPYC).", "PBEsol levels on a fine mesh in VASP, 2 runs (20 atoms): 176 to 229 s each on 16 vCPUs (AMD EPYC)."]}